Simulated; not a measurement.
{"formula": "Ho2Sb5", "space_group": "P2_1/m", "property": "Bader charges", "method": {"name": "r²SCAN+rVV10, with Bader's analysis of the density", "program": "our DFT code", "known_error": "In our tests on ten compounds of lanthanides with 4f in the core, our DFT code's charge on the lanthanide was 0.03 to 0.08 e higher than VASP's, and no other element's differed by more."}, "notes": ["Sites are numbered by element in the order of the structure's list, and are given only where an element's atoms differ by 0.05 e or more.", "A Bader charge is not an oxidation state: in a salt it's usually smaller, and in an alloy it also counts how the atoms share the space.", "Our own script averages the atoms' charges, and gives any maximum of the density on a bond between two like atoms of a non-metal or metalloid to those atoms.", "Electrons between the atoms, as in an electride, count as an atom's unless the density has a maximum there.", "The values leave out spin–orbit coupling.", "The remaining notes are on the crystal's structure and ground state.", "Ho is calculated as trivalent, with its 4f electrons held in the core, so their moment and levels are left out. Its PAW file is pslibrary's, regenerated with an added f projector that was set by agreement with VASP.", "The ground state's values with spin–orbit coupling are our DFT code's without it, plus the changes that VASP finds in r²SCAN, since our DFT code can't add it with our PAW files that hold 4f electrons in the core."], "values": {"mean_charges_e": {"Ho": 1.58, "Sb": -0.63}, "charges_of_unlike_sites_e": {"Sb1": 0.06, "Sb2": -0.45, "Sb3": -0.45, "Sb4": -0.61, "Sb5": -1.52, "Sb6": -0.57, "Sb7": -0.61, "Sb8": -0.55, "Sb9": -1.1, "Sb10": -0.5}, "mean_basin_volumes_Å3": {"Ho": 17.3, "Sb": 31.9}}, "structure": {"cell": {"a": 13.053, "b": 4.177, "c": 14.587, "beta": 102.34}, "sites": [["Ho", "2e", 0.0473, 0.25, 0.3622], ["Ho", "2e", 0.3312, 0.25, 0.5777], ["Ho", "2e", 0.3386, 0.25, 0.8548], ["Ho", "2e", 0.6079, 0.25, 0.7711], ["Sb", "2e", 0.0289, 0.25, 0.0968], ["Sb", "2e", 0.1389, 0.25, 0.6771], ["Sb", "2e", 0.2789, 0.25, 0.0598], ["Sb", "2e", 0.2859, 0.25, 0.3481], ["Sb", "2e", 0.5747, 0.25, 0.2655], ["Sb", "2e", 0.5754, 0.25, 0.5517], ["Sb", "2e", 0.5803, 0.25, 0.9753], ["Sb", "2e", 0.8468, 0.25, 0.1736], ["Sb", "2e", 0.857, 0.25, 0.4813], ["Sb", "2e", 0.8604, 0.25, 0.7788]], "relaxed_in": "r²SCAN+rVV10", "starting_structure": "a measured one from the Crystallography Open Database"}, "ground_state": {"method": "r²SCAN+rVV10", "program": "our DFT code", "energy_above_hull_meV_per_atom": 19, "magnetic_order_without_4f_moments": "none"}, "run_times": {"this_property": ["Our DFT code, r²SCAN+rVV10 single point with Bader charges (28 atoms, 120 k-points): 90 s on 16 vCPUs (Intel Xeon)."]}}